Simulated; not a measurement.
{"formula": "GaAl3O6", "space_group": "R-3", "property": "lattice thermal conductivity", "of": {"temperature_K": 600}, "method": {"name": "the phonons' Boltzmann equation with three-phonon, four-phonon and isotope scattering, and wave-like tunnelling between branches, on forces from r²SCAN", "program": "The DFT code, phono3py 4.13 and FourPhonon 1.3, with our own scripts for the force constants", "known_error": "In our test of r²SCAN near 300 K on 44 crystals that are bonded in three dimensions, it lay typically 13% above single crystals' measured values and 50% above polycrystals', and one in ten was off by a factor of 2."}, "notes": ["The conductivity is the ordered model's. Scattering by disorder is left out, so the disordered alloy's may be several times lower, above all where it mixes unlike masses.", "The conductivity is a mean over directions, for the perfect lattice as it is at 0 K, whether or not that survives to this temperature.", "The force constants were fitted to the forces in 70 randomly displaced supercells, with Born charges found by perturbation theory with r²SCAN.", "The strongest bonds set the cubic forces' share, which says little of a loosely held atom.", "The carriers' medians are weighted by the heat that each mode carries, and that of the free path needn't be the product of the other two. These medians follow whichever modes still carry the heat, so more scattering can raise them.", "Branches are counted from the lowest at each wavevector.", "The phonons' mesh has 441 wavevectors, and a listed mode's share of the heat is that of all its equivalent wavevectors together. The modes nearest Γ also stand for the longer waves that the mesh misses, so their shares, and those of the lowest frequencies, depend on the mesh.", "Tunnelling between branches is in the conductivity, and is left out of the shares of the heat and of the medians. Tunnelling isn't calculated again for any figure in grains, with one isotope or without four-phonon scattering.", "The grains' walls are taken to scatter every phonon.", "Wavevectors q are in the reciprocal axes of the conventional cell.", "The remaining notes are on the crystal's structure and ground state.", "The gap in r²SCAN is typically 20 to 30% too narrow, by our tests."], "values": {"conductivity_W_per_m_K": 8.2, "conductivity_by_axis_W_per_m_K": {"a": 8.0, "b": 8.0, "c": 8.7}, "isotopically_pure_conductivity_W_per_m_K": 8.2, "conductivity_in_100_nm_grains_W_per_m_K": 6.2, "lattice_thermal_diffusivity_mm2_per_s": 2.0, "isochoric_heat_capacity_MJ_per_m3_K": 4.2, "heat_carriers": {"median_free_path_nm": 33, "median_speed_km_per_s": 5.3, "median_lifetime_ps": 4.9, "percent_of_heat_capacity_that_carries_half_the_heat": 0.41}, "frequency_below_which_heat_is_carried_cm-1": {"50%": 114, "90%": 390}, "percent_of_heat_by_frequency_cm-1": {"0 to 50": 11, "50 to 100": 29, "100 to 150": 32, "150 to 200": 11, "200 to 250": 2, "250 to 300": 2, "300 to 350": 3, "350 to 400": 2, "400 to 450": 3, "450 to 500": 2, "over 500": 4}, "percent_of_heat_by_branch": {"1": 17, "2": 28, "3": 28, "4": 4, "5": 4, "6": 1, "7 to 60": 17}, "modes_that_carry_the_most_heat": [{"branch": 3, "at": "q = (0, 0, 1/3)", "equivalent_wavevectors": 2, "frequency_cm-1": 42, "speed_km_per_s": 9.9, "lifetime_ps": 83, "percent_of_heat": 7.7}, {"branch": 3, "at": "q = (1/7, 0, 0)", "equivalent_wavevectors": 6, "frequency_cm-1": 113, "speed_km_per_s": 9.4, "lifetime_ps": 6.2, "percent_of_heat": 5.5}, {"branch": 3, "at": "q = (0, 1/7, 1/3)", "equivalent_wavevectors": 6, "frequency_cm-1": 121, "speed_km_per_s": 9.4, "lifetime_ps": 5.4, "percent_of_heat": 4.1}, {"branch": 2, "at": "q = (1/7, 0, 0)", "equivalent_wavevectors": 6, "frequency_cm-1": 65, "speed_km_per_s": 5.6, "lifetime_ps": 10, "percent_of_heat": 3.3}, {"branch": 2, "at": "q = (1/7, 0, 1/3)", "equivalent_wavevectors": 6, "frequency_cm-1": 71, "speed_km_per_s": 5.7, "lifetime_ps": 11, "percent_of_heat": 3.2}, {"branch": 2, "at": "q = (1/7, 0, 2/3)", "equivalent_wavevectors": 6, "frequency_cm-1": 84, "speed_km_per_s": 5.5, "lifetime_ps": 16, "percent_of_heat": 3.2}, {"branch": 3, "at": "q = (1/7, 0, 1/3)", "equivalent_wavevectors": 6, "frequency_cm-1": 114, "speed_km_per_s": 9.0, "lifetime_ps": 4.2, "percent_of_heat": 3.0}, {"branch": 1, "at": "q = (1/7, 0, 1/3)", "equivalent_wavevectors": 6, "frequency_cm-1": 68, "speed_km_per_s": 5.6, "lifetime_ps": 8.4, "percent_of_heat": 2.4}], "heat_capacity_weighted_anharmonic_linewidth_percent_of_frequency": 2.3, "cubic_forces_at_classical_thermal_displacements_percent_of_harmonic": 16, "four_phonon_percent_of_heat_carrying_phonons_scattering": 6, "tunnelling_percent_of_conductivity": 15}, "structure": {"cell": {"a": 4.816, "c": 26.233}, "sites": [["Ga", "6c", 0, 0, 0.0722], ["Al", "6c", 0, 0, 0.1751], ["Al", "6c", 0, 0, 0.3246], ["Al", "6c", 0, 0, 0.4272], ["O", "18f", 0.0011, 0.3114, 0.1259], ["O", "18f", 0.0115, 0.7051, 0.3746]], "relaxed_in": "r²SCAN", "starting_structure": "an ordered model of a disordered alloy, made by putting other elements into a structure from the Materials Project or the Crystallography Open Database and relaxing it with the learned potential PET-OMat"}, "ground_state": {"method": "r²SCAN", "program": "dft", "energy_above_hull_meV_per_atom": 13, "magnetic_order": "none"}, "notes_on_the_results": {"notes": ["The conductivity would be 6% higher without four-phonon scattering, and unchanged in the relaxation-time approximation.", "Our own correction for the longest sound waves, which phono3py's mesh samples poorly, gives 6% of the conductivity.", "A separate calculation of its harmonic spectrum, by frozen waves, found no imaginary mode at its own wavevectors."]}, "run_times": {"this_property": ["Drawing of randomly displaced supercells: 2 s on 4 vCPUs (Intel Xeon).", "r²SCAN single point, 64 runs: from 5 s (80 atoms, 6 k-points) to 15 s (100 atoms, 2×2×2 k-mesh) on 16 vCPUs, summing to 11 min.", "r²SCAN single point, 10 runs (60 atoms): from 10 s (6 k-points) to 18 s (2×2×2 k-mesh) on 4 vCPUs (AMD EPYC), summing to 2.1 min.", "r²SCAN DFPT permittivity and Born charges with their ground state (20 atoms, 50 k-points, 50-point k-mesh for the density and further k-points of its own for the field's response): 8 s on 16 vCPUs (AMD EPYC).", "phono3py and FourPhonon, phonon Boltzmann transport with three-phonon scattering and randomly sampled four-phonon processes, after a fit of force constants to given forces (20 atoms, 441 three-phonon q-points): 7.7 min on 16 vCPUs (AMD EPYC).", "Together these used 5.1 vCPU-hours."]}}